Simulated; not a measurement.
{"formula": "Na4Sc3VTe8", "space_group": "R-3m", "property": "Bader charges", "method": {"name": "r²SCAN+rVV10, with Bader's analysis of the density", "program": "our DFT code", "known_error": "In our tests on over 100 crystals, our DFT code's and VASP's mean charges of an element differed by 0.01 e in the median, and by about 0.3 e at most, in perchlorates, where our DFT code's match a calculation with all the electrons."}, "notes": ["Sites are numbered by element in the order of the structure's list, and are given only where an element's atoms differ by 0.05 e or more.", "A Bader charge is not an oxidation state: in a salt it's usually smaller, and in an alloy it also counts how the atoms share the space.", "Our own script averages the atoms' charges, and gives any maximum of the density on a bond between two like atoms of a non-metal or metalloid to those atoms.", "The values leave out spin–orbit coupling.", "The remaining notes are on the crystal's structure and ground state.", "r²SCAN+rVV10 can give a metal moments that are too large, or that the real one lacks, and can choose the wrong order."], "caution": "Some of these results are doubtful; see the notes after them.", "values": {"mean_charges_e": null}, "structure": {"cell": {"a": 8.323, "c": 22.288}, "sites": [["Na", "3a", 0, 0, 0], ["Na", "9e", 0.5, 0, 0], ["Sc", "9d", 0.5, 0, 0.5], ["V", "3b", 0, 0, 0.5], ["Te", "6c", 0, 0, 0.2415], ["Te", "18h", 0.1622, 0.8378, 0.5728]], "relaxed_in": "r²SCAN+rVV10", "starting_structure": "a calculated one from the Alexandria database"}, "ground_state": {"method": "r²SCAN+rVV10", "program": "our DFT code", "energy_above_hull_meV_per_atom": 16, "magnetic_order": "ferromagnetic", "kind_of_order_is_decided_in_this_method": false}, "notes_on_the_results": {"notes": ["A run for this analysis departs from the ground state's: a moment differs by 0.18 μB. So one of the two isn't converged, or they are in different states. For that reason its figures, which follow, don't count as the crystal's values.", "Bader charges, in e, as each element's mean: Na +0.85, Sc +1.70, V +1.21 and Te −1.21.", "Where an element's atoms differ, their charges by site are: Te1 −1.25 and Te2 −1.20.", "The atoms' regions have mean volumes, in Å³, of: Na 9.9, Sc 11.8, V 12.9 and Te 44.7.", "The remaining notes are on the crystal's structure and ground state.", "The magnetic order is undecided, since the lowest states are too close to rank with confidence.", "The ground state's Fermi level lies about 0.3 eV below a gap of about 0.7 eV, with 1 hole between them for every 16 atoms.", "Spin–orbit coupling takes the ground state's density of states at the Fermi level from 0.12 to 0.15 per eV per atom."]}, "run_times": {"this_property": ["Our DFT code, r²SCAN+rVV10 single point with Bader charges (32 atoms, 256 k-points, spin-polarised): 16 min on 16 vCPUs (Intel Xeon)."]}}